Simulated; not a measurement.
{"formula": "AgGeSbO5", "space_group": "C2/c", "property": "point defect", "of": {"defect": "V on Sb's site"}, "method": {"name": "r²SCAN supercell at one k-point, searched from several starting structures in PBEsol, relaxed in VASP, given its energies by single points in our DFT code, corrected for its size, and set against HSE06's band edges", "program": "VASP 6.6.1 for the supercells' structures, with our DFT code for their energies, our DFT code for the band edges and the permittivity, and pydefect 0.10.1 for the correction", "known_error": "Twenty-nine levels of Ti to Cu, nearly all in tetrahedral semiconductors, were 0.2 eV from measured ones on average, but both in gaps of over 3.5 eV were 0.8 too high; formation energies were 0.5 eV off for Schottky and Frenkel pairs, nearly all in halides, and a like calculation of neutral oxygen vacancies was 0.8 eV off. All those tests but the oxygen vacancies' had VASP's energies for the supercells, and not our DFT code's. The cells weren't relaxed again in our DFT code, which would usually change the energies only slightly."}, "notes": ["Charges from +2 to −2 were calculated, in a supercell of 80 atoms whose images lie 10.3 Å apart. There, at one mean-value k-point, away from Γ, VASP relaxed 24 defect structures with PBEsol, and then, with r²SCAN, the best at each charge that the defect held. A relaxation stops, often at its first step in the second functional, once it is predicted to gain under 4 meV more in the first or 8 meV in the second, and that gain is counted. One that runs out of steps may have up to 50 meV left. The size correction (after Kumagai and Oba) uses a static permittivity of 9.2 to 12.0 by axis.", "O₂ is taken as no richer than at 1000 K and 1 bar, and all else is at 0 K.", "The remaining notes are on the crystal's structure and ground state.", "r²SCAN puts Cu's and Ag's filled d levels too high, so such a compound's gap is typically 0.8 to 1.5 eV too narrow, and can close."], "caution": "Some of these results are doubtful; see the notes after them.", "structure": {"cell": {"a": 6.84, "b": 8.999, "c": 7.301, "beta": 115.1}, "sites": [["Ag", "4e", 0, 0.3361, 0.25], ["Ge", "4e", 0, 0.6876, 0.25], ["Sb", "4a", 0, 0, 0], ["O", "4e", 0, 0.0754, 0.25], ["O", "8f", 0.1061, 0.2003, 0.6164], ["O", "8f", 0.1964, 0.4319, 0.9195]], "relaxed_in": "r²SCAN", "starting_structure": "a calculated one from the Alexandria database"}, "values": {"host_band_gap_eV": 2.1, "stable_charges": [0, -1], "transition_levels": [{"charges": "0/-1", "above_valence_band_eV": 1.81, "below_conduction_band_eV": 0.3}], "formation_energy_with_fermi_level_at_valence_band_top_eV": {"0": 0.98, "-1": 2.78}, "formation_energy_with_fermi_level_in_mid_gap_eV": 0.98, "growth_for_these_energies": {"favours_the_defect": "most", "chemical_potentials_from_elements_at_0_K_eV": {"V": -5.99, "Sb": -2.45}, "in_equilibrium_with": ["the phases into which the crystal would decompose, in its place", "elemental Ag", "O₂ gas at 1000 K and 1 bar", "solid AgSbO₃ from the Materials Project", "solid AgV₃O₈ from the Materials Project"]}, "unpaired_electrons": {"0": 0, "-1": 1}}, "ground_state": {"method": "r²SCAN", "program": "our DFT code", "energy_above_hull_meV_per_atom": 17, "magnetic_order": "none"}, "notes_on_the_results": {"notes": ["Aligned by the mean electrostatic potential, HSE06's valence-band top lies 0.96 eV below r²SCAN's, and its conduction-band bottom 0.36 eV above r²SCAN's, whose gap is 0.79 eV with the supercell's settings. These values leave out spin–orbit coupling, which narrows the ground state's gap by 0.05 eV. Unless it is said below, a deep level stays put while those edges move, so its depth changes by that edge's shift.", "The formation energies and levels are from single points in our DFT code with r²SCAN, at the same k-point, on the structures that VASP relaxed: the perfect cell's and the defect's at charges of +2, +1, 0 and −1, and also as the trapped hole distorts it. The elements' energies are our DFT code's too, as the chemical potentials are. The structures, the spins, the orbitals that decide which states count and the relaxation that follows a capture are VASP's. So are r²SCAN's own gap and band edges above, and the energy by which the perfect crystal traps a carrier, which therefore compares only roughly with the energies here.", "At a charge of 0, it has 6 O at 1.84 to 1.92 Å, where Sb had 6 O at 1.95 to 2.00 Å. At a charge of −1, with one unpaired electron and 87% of the atoms' spin on one V, it has 6 O at 1.86 to 1.99 Å, where Sb had 6 O at 1.95 to 2.00 Å. At a charge of +1 the defect has the localised hole. 66% of its orbital is on one Ag, with 11% on one O nearby. The Ag's 5 bonds to O, of 2.39 to 2.57 Å, shorten by between 0.00 and 0.24 Å.", "These energies put the crystal 17 meV per atom above its competing phases of other formulas, which is within the functional's error, so it is taken as level with them, which narrows the chemical potentials' range or fixes them.", "The following capture's numbers are only for information, and aren't settled, since the energy of one of its two charges isn't. At a charge of +1 the defect can capture an electron from the conduction-band bottom, which frees 1.63 eV. The atoms then move, by 2.5 amu^½ Å in mass-weighted distance, and give 0.75 eV to phonons, so the emission peaks at 0.88 eV. Of that relaxation, 0.28 eV is the correction for the cell's size, mostly for the ions' polarisation beyond it. The motion and its forces are only those within the cell. By the forces that set off that motion, the phonons' mean energy is 57 meV, and so the Huang–Rhys factor is 13. That makes the band 0.49 eV wide at half its height in the cold, and 0.54 eV at 300 K. The two states' parabolas cross 0.26 eV up, which is the classical barrier to capture without light. Any error in HSE06's gap passes into these energies.", "Where V has a partly filled d or f shell, its levels are less sure, since r²SCAN misplaces such a shell. Not every starting structure settled in the search for a distortion that traps a hole at a charge of 0, so a lower state at a charge of +1 may have been missed.", "These further numbers aren't settled. At a charge of +1 the search for a trapped hole found one that is bound by 0.62 eV, but its level reached the gap's other edge, where this method can't follow it. The distortion that traps the hole costs 0.65 eV, so that its light would peak at 0.84 eV.", "A hole traps itself beside it by 0.46 eV, and in the perfect crystal by 0.65 eV, both by VASP, so the defect hardly binds it, and the energy and levels at a charge of +1 aren't counted.", "These numbers aren't settled, and are only for information. With the Fermi level at the valence-band top, the formation energy came out at 2.55 eV at a charge of +2 and 0.50 eV at +1. A localised carrier's energy is from an orbital of the distorted cell without it, and moves with its band edge from r²SCAN to HSE06. Counted from the valence-band top, the runs put the level (+1/0) at 0.47 eV.", "The level (0/−1) lies inside r²SCAN's own conduction band, and would leave the gap if it moved with that edge to HSE06's. An electron that might trap itself beside it wasn't sought. Only the nearest neighbours are listed, so longer bonds may be left out."]}, "run_times": {"this_property": ["Our DFT code, r²SCAN single point (16 atoms, 48 k-points): 9 s on 4 vCPUs (Intel Xeon).", "Our DFT code, HSE06 single point with band energies (16 atoms, 84 k-points, bands at 2 k-points): 87 s on 16 vCPUs (AMD EPYC).", "Our DFT code, r²SCAN single point with band energies (16 atoms, 100 k-points, bands at 4 k-points): 13 s on 4 vCPUs (Intel Xeon).", "Our DFT code, r²SCAN DFPT Γ-point phonons, permittivity and Born charges with their ground state (16 atoms, 120 k-points, further k-points of its own for the field's response): 1.9 min on 16 vCPUs (AMD EPYC).", "pydefect, finite-size charge corrections, 29 runs: 2 to 5 s each on 4 vCPUs, summing to 71 s.", "Our DFT code, r²SCAN single point, 6 runs (80 atoms, 1 k-point): from 19 s to 2.8 min (spin-polarised, charged cell) on 4 vCPUs (Intel Xeon), summing to 8.2 min.", "Our DFT code, r²SCAN single point with band energies (16 atoms, 100 k-points, bands at 15 k-points): 34 s on 4 vCPUs (Intel Xeon).", "Its runs, timed or not, include those on the perfect crystal, and any on an element, but not those behind its hull of competing phases."]}}